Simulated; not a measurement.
{"formula": "Mg2Pd2Al", "space_group": "Immm", "property": "Bader charges", "method": {"name": "r²SCAN, with Bader's analysis of the density", "program": "our DFT code", "known_error": "In our tests on over 100 crystals, our DFT code's and VASP's mean charges of an element differed by 0.01 e in the median, and by about 0.3 e at most, in perchlorates, where our DFT code's match a calculation with all the electrons."}, "notes": ["A Bader charge is not an oxidation state: in a salt it's usually smaller, and in an alloy it also counts how the atoms share the space.", "Our own script averages the atoms' charges, and gives any maximum of the density on a bond between two like atoms of a non-metal or metalloid to those atoms.", "Electrons between the atoms, as in an electride, count as an atom's unless the density has a maximum there."], "structure": {"cell": {"a": 4.031, "b": 5.543, "c": 7.746}, "sites": [["Mg", "4i", 0, 0, 0.3061], ["Pd", "4g", 0, 0.257, 0], ["Al", "2b", 0, 0.5, 0.5]], "relaxed_in": "r²SCAN", "starting_structure": "a calculated one from the Alexandria database"}, "values": {"mean_charges_e": {"Mg": 1.57, "Pd": -2.28, "Al": 1.43}, "mean_basin_volumes_Å3": {"Mg": 6.4, "Pd": 31.3, "Al": 11.0}}, "ground_state": {"method": "r²SCAN", "program": "our DFT code", "energy_above_hull_meV_per_atom": 77, "magnetic_order": "none"}, "run_times": {"this_property": ["Our DFT code, r²SCAN single point with Bader charges (5 atoms, 1,152 k-points): 17 s on 4 vCPUs (AMD EPYC)."]}}